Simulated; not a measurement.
{"formula": "C14H21NO2S", "space_group": "P1", "property": "relaxed structure and formation energy", "method": {"name": "r²SCAN+rVV10", "program": "dft", "known_error": "On molecular and organic crystals with hydrogen in our tests, none with a Hubbard U, it put 14 formation energies 0.1 eV per atom below their measured enthalpies, and made volumes 5% too small, on average. Its competing phases and elements may have used any of our builds. Put on one zero, their energies agreed within 0.13 meV per atom in nine of ten, but about one magnetic run in fifty ended in another state."}, "notes": ["The hull is built from a list of measured and predicted phases of these elements, in the same method. Most of those were relaxed by a learned potential and then loosely by DFT, which in a few left the potential's cell as it was.", "The formation energy leaves out zero-point energy, which matters with so much hydrogen, and in our tests those of compounds rich in N–H bonds lay 0.06 to 0.19 eV per atom below their measured enthalpies.", "The cohesive energy is relative to free atoms, and not to free molecules.", "An organic compound can lie far above the hull and still keep, since its bonds change only over high barriers.", "The groups are judged by their atoms' distances, and leave out bonds to metals.", "A label such as C1 counts that element's sites, in the structure's order.", "The formation energy is relative to graphite, H₂ molecules, O₂ molecules, N₂ molecules and orthorhombic S₈.", "Our list of phases has no other structure of this formula, so none was compared.", "In a crystal of molecules, the gap in r²SCAN+rVV10 was typically 35 to 45% narrower than by G₀W₀ in our tests."], "caution": "Some of these results are doubtful; see the notes after them.", "structure": {"cell": {"a": 6.982, "b": 10.086, "c": 10.76, "alpha": 110.33, "beta": 102.71, "gamma": 96.06}, "sites": [["C", "1a", 0, 0, 0], ["C", "1a", 0.0022, 0.0066, 0.1448], ["C", "1a", 0.0579, 0.3723, 0.8386], ["C", "1a", 0.143, 0.473, 0.992], ["C", "1a", 0.1127, 0.8948, 0.1785], ["C", "1a", 0.123, 0.1612, 0.2337], ["C", "1a", 0.2025, 0.698, 0.7728], ["C", "1a", 0.208, 0.0804, 0.0128], ["C", "1a", 0.2274, 0.8841, 0.6663], ["C", "1a", 0.278, 0.5539, 0.399], ["C", "1a", 0.2887, 0.185, 0.1651], ["C", "1a", 0.3187, 0.7945, 0.7245], ["C", "1a", 0.3351, 0.9741, 0.6224], ["C", "1a", 0.3676, 0.465, 0.4578], ["C", "1a", 0.3928, 0.6419, 0.357], ["C", "1a", 0.5223, 0.797, 0.7379], ["C", "1a", 0.5383, 0.9734, 0.6357], ["C", "1a", 0.5712, 0.4639, 0.4755], ["C", "1a", 0.5967, 0.6423, 0.3729], ["C", "1a", 0.6122, 0.3222, 0.9785], ["C", "1a", 0.632, 0.8853, 0.6934], ["C", "1a", 0.6838, 0.5531, 0.4336], ["C", "1a", 0.7147, 0.5252, 0.9076], ["C", "1a", 0.7183, 0.7347, 0.324], ["C", "1a", 0.7794, 0.3992, 0.9433], ["C", "1a", 0.7934, -0.0116, 0.165], ["C", "1a", 0.85, 0.2948, 0.8272], ["C", "1a", 0.9755, 0.4529, 0.0599], ["H", "1a", 0.0408, 0.432, 0.771], ["H", "1a", 0.0325, 0.7862, 0.1078], ["H", "1a", 0.0201, 0.2352, 0.2285], ["H", "1a", 0.045, 0.6647, 0.7136], ["H", "1a", 0.0692, 0.8843, 0.6543], ["H", "1a", 0.1508, 0.2954, 0.8015], ["H", "1a", 0.1205, 0.9028, 0.2835], ["H", "1a", 0.1198, 0.5534, 0.3864], ["H", "1a", 0.181, 0.5851, 1.0027], ["H", "1a", 0.2643, 0.6013, 0.7637], ["H", "1a", 0.1986, 0.1365, 0.9418], ["H", "1a", 0.2801, 0.4477, 0.0417], ["H", "1a", 0.266, 0.9078, 0.1693], ["H", "1a", 0.209, 0.7535, 0.8815], ["H", "1a", 0.2606, 0.0432, 0.5784], ["H", "1a", 0.3084, 1.0055, 0.986], ["H", "1a", 0.3219, 0.1422, 0.4012], ["H", "1a", 0.3239, 0.7124, 0.3121], ["H", "1a", 0.3249, 0.2974, 0.1769], ["H", "1a", 0.4262, 0.1605, 0.2163], ["H", "1a", 0.4742, 0.2835, 0.894], ["H", "1a", 0.5785, 0.4899, 0.8223], ["H", "1a", 0.5951, 0.7268, 0.7813], ["H", "1a", 0.5794, 0.3947, 0.0703], ["H", "1a", 0.5805, 0.2887, 0.6819], ["H", "1a", 0.6419, 0.3935, 0.5196], ["H", "1a", 0.6547, 0.2292, 0.9997], ["H", "1a", 0.6493, 0.8247, 0.3167], ["H", "1a", 0.683, 0.6038, 0.9965], ["H", "1a", 0.7079, 0.8788, 0.103], ["H", "1a", 0.731, 0.6716, 0.2214], ["H", "1a", 0.7891, 0.8852, 0.7014], ["H", "1a", 0.7101, 0.0632, 0.1341], ["H", "1a", 0.8318, 0.5808, 0.88], ["H", "1a", 0.842, 0.5517, 0.4478], ["H", "1a", 0.8015, 0.0108, 0.2731], ["H", "1a", 0.87, 0.7786, 0.3925], ["H", "1a", 0.8645, 0.1983, 0.851], ["H", "1a", 0.8838, 0.0553, 0.9673], ["H", "1a", 0.9715, 0.5509, 0.1442], ["H", "1a", 0.9969, 0.3702, 0.1031], ["H", "1a", 0.9612, 0.8891, 0.9242], ["O", "1a", 0.023, 0.3783, 0.4861], ["O", "1a", 0.3273, 0.3332, 0.6239], ["O", "1a", 0.5575, 0.0806, 0.4506], ["O", "1a", 0.8739, 0.0493, 0.5888], ["N", "1a", 0.1962, 0.183, 0.379], ["N", "1a", 0.7107, 0.2507, 0.6897], ["S", "1a", 0.2174, 0.3412, 0.4966], ["S", "1a", 0.6798, 0.0867, 0.5807]], "relaxed_in": "r²SCAN+rVV10", "before_relaxation": {"source": "a measured one from the Crystallography Open Database", "space_group": "P1", "cell": {"a": 7.161, "b": 10.386, "c": 11.056, "alpha": 109.59, "beta": 102.76, "gamma": 94.89}, "sites": [["C", "1a", 0, 0, 0], ["C", "1a", 0.0031, 0.0203, 0.143], ["C", "1a", 0.0143, 0.3737, 0.8252], ["C", "1a", 0.0942, 0.4641, 0.9701], ["C", "1a", 0.0981, 0.9099, 0.1848], ["C", "1a", 0.1319, 0.1624, 0.2167], ["C", "1a", 0.186, 0.7047, 0.7359], ["C", "1a", 0.2007, 0.0652, 0.003], ["C", "1a", 0.224, 0.8958, 0.6489], ["C", "1a", 0.2695, 0.5562, 0.3754], ["C", "1a", 0.29, 0.1664, 0.1458], ["C", "1a", 0.3061, 0.8019, 0.6981], ["C", "1a", 0.3294, 0.9855, 0.6114], ["C", "1a", 0.3556, 0.4642, 0.4247], ["C", "1a", 0.3817, 0.645, 0.3377], ["C", "1a", 0.5025, 0.8046, 0.7121], ["C", "1a", 0.5247, 0.9836, 0.626], ["C", "1a", 0.5494, 0.461, 0.4385], ["C", "1a", 0.5782, 0.6404, 0.3506], ["C", "1a", 0.5818, 0.3371, 0.9526], ["C", "1a", 0.6115, 0.8925, 0.6781], ["C", "1a", 0.6601, 0.5485, 0.4039], ["C", "1a", 0.6865, 0.527, 0.8775], ["C", "1a", 0.6975, 0.7391, 0.3099], ["C", "1a", 0.7448, 0.406, 0.9203], ["C", "1a", 0.8019, 0.0223, 0.1671], ["C", "1a", 0.8143, 0.3023, 0.8139], ["C", "1a", 0.9296, 0.4582, 0.0344], ["H", "1a", 0.0055, 0.4294, 0.7698], ["H", "1a", 0.0249, 0.8195, 0.1288], ["H", "1a", 0.0528, 0.2318, 0.2042], ["H", "1a", 0.0722, 0.7416, 0.7534], ["H", "1a", 0.0925, 0.8985, 0.6408], ["H", "1a", 0.0968, 0.306, 0.798], ["H", "1a", 0.1003, 0.9256, 0.2758], ["H", "1a", 0.138, 0.5593, 0.3672], ["H", "1a", 0.1383, 0.5587, 0.9795], ["H", "1a", 0.1478, 0.6161, 0.6643], ["H", "1a", 0.1901, 0.1137, 0.9412], ["H", "1a", 0.203, 0.4297, 0.0113], ["H", "1a", 0.2287, 0.9152, 0.1761], ["H", "1a", 0.2607, 0.6939, 0.8144], ["H", "1a", 0.2698, 0.0463, 0.5767], ["H", "1a", 0.2801, 0.9944, 0.9787], ["H", "1a", 0.3016, 0.1703, 0.3867], ["H", "1a", 0.3249, 0.7073, 0.3038], ["H", "1a", 0.3266, 0.2593, 0.1476], ["H", "1a", 0.4044, 0.1376, 0.1875], ["H", "1a", 0.4649, 0.3183, 0.8827], ["H", "1a", 0.5588, 0.4987, 0.817], ["H", "1a", 0.5624, 0.7435, 0.7463], ["H", "1a", 0.5636, 0.397, 0.0351], ["H", "1a", 0.5886, 0.2923, 0.6637], ["H", "1a", 0.6061, 0.3984, 0.472], ["H", "1a", 0.6119, 0.2516, 0.9608], ["H", "1a", 0.6243, 0.8088, 0.2967], ["H", "1a", 0.6865, 0.6052, 0.9546], ["H", "1a", 0.7207, 0.9339, 0.1145], ["H", "1a", 0.7276, 0.6882, 0.2285], ["H", "1a", 0.7441, 0.892, 0.6896], ["H", "1a", 0.7456, 0.0936, 0.1425], ["H", "1a", 0.7779, 0.5524, 0.8342], ["H", "1a", 0.7924, 0.5466, 0.416], ["H", "1a", 0.8126, 0.0408, 0.2597], ["H", "1a", 0.816, 0.7827, 0.3787], ["H", "1a", 0.8307, 0.2213, 0.8392], ["H", "1a", 0.9008, 0.0449, 0.9634], ["H", "1a", 0.9265, 0.5495, 0.096], ["H", "1a", 0.9444, 0.3953, 0.0825], ["H", "1a", 0.9725, 0.902, 0.9454], ["O", "1a", 0.0209, 0.3791, 0.4461], ["O", "1a", 0.3115, 0.3469, 0.5915], ["O", "1a", 0.5532, 0.0934, 0.4498], ["O", "1a", 0.8539, 0.0632, 0.5897], ["N", "1a", 0.2027, 0.1956, 0.359], ["N", "1a", 0.6808, 0.2534, 0.6796], ["S", "1a", 0.2115, 0.347, 0.4646], ["S", "1a", 0.6647, 0.0973, 0.5774]]}}, "values": {"formation_energy_eV_per_atom": -0.191, "energy_above_hull_meV_per_atom": 135, "cohesive_energy_eV_per_atom": 4.56, "band_gap_eV": 4.14, "gap_is_direct": true, "least_direct_gap_eV": 4.14, "density_g_per_cm3": 1.31, "volume_Å3_per_atom": 8.71, "magnetic_order": "none", "covalent_groups_of_non_metals_per_formula_unit": {"C14H21NO2S": 1}, "dimensions_of_bonding": 0, "is_polar": true, "nearest_neighbours_Å": {"H–N": 1.02, "C–H": 1.08, "C–C": 1.39, "O–S": 1.44}, "neighbours": {"C1, C3, C4, C8, C11 and C28": "2 H at 1.09 to 1.10 Å (106 to 107° apart) and 2 C at 1.53 to 1.54 Å (C–C–C 105 to 106°)", "C2 and C25": "4 C at 1.52 to 1.55 Å", "C5, C7, C20, C23, C24 and C26": "3 H at 1.09 to 1.10 Å and 1 C at 1.50 to 1.53 Å", "C6 and C27": "1 H at 1.10 Å, 1 N at 1.46 to 1.47 Å and 2 C at 1.53 to 1.55 Å", "C9, C10, C13, C15, C16, C18, C21 and C22": "1 H at 1.08 to 1.09 Å and 2 C at 1.39 to 1.40 Å (C–C–C 119 to 121°)", "C12 and C19": "3 C at 1.39 to 1.50 Å", "C14 and C17": "2 C at 1.39 to 1.40 Å (121° apart) and 1 S at 1.76 to 1.77 Å", "H1, H2, H3, H4, H5, H6, H7, H8, H9, H10, H11, H12, H13, H14, H15, H16, H18, H19, H20, H21, H22, H23, H24, H26, H27, H28, H29, H30, H31, H32, H33, H34, H35, H36, H37, H38, H39, H40, H41 and H42": "1 C at 1.08 to 1.10 Å", "H17 and H25": "1 N at 1.02 Å, facing 1 O at 1.85 to 1.90 Å (N–H···O 167 to 176°)", "O1, O2, O3 and O4": "1 S at 1.44 to 1.45 Å", "N1 and N2": "1 H at 1.02 Å, 1 C at 1.46 to 1.47 Å and 1 S at 1.62 Å (C–N–S 119°)", "S1 and S2": "2 O at 1.44 to 1.45 Å (119 to 120° apart), 1 N at 1.62 Å and 1 C at 1.76 to 1.77 Å"}, "lowest_mixture_of_other_formulas": [{"formula": "CH4", "space_group": "I-43m", "share_of_atoms": 0.417, "formation_energy_eV_per_atom": -0.258, "structure_is_from": "the Materials Project"}, {"formula": "C", "share_of_atoms": 0.276}, {"formula": "H2O", "space_group": "R-3", "share_of_atoms": 0.154, "formation_energy_eV_per_atom": -1.067, "structure_is_from": "the Materials Project"}, {"formula": "(NH4)2S", "space_group": "Fm-3m", "share_of_atoms": 0.106, "formation_energy_eV_per_atom": -0.377, "structure_is_from": "OQMD"}, {"formula": "(NH4)2S5", "space_group": "P2_1/c", "share_of_atoms": 0.048, "formation_energy_eV_per_atom": -0.3, "structure_is_from": "the Materials Project"}], "energy_above_that_mixture_meV_per_atom": 135}, "measured": ["The calculation began from the structure of COD 4122885 (Yu et al., Journal of the American Chemical Society, 2014, doi:10.1021/ja5075745)."], "notes_on_the_results": {"notes": ["DFT reaches this structure both by itself and after a learned potential has taken the relaxation's first steps. No distortion of lower symmetry was looked for, except any that an order of spins or orbitals brings, so the crystal may be unstable against one.", "The crystal's relaxation moved far from the starting structure.", "Its volume ends 9% smaller than in the measured structure from which it began. The calculation leaves out thermal and zero-point expansion.", "The strongest bonds, judged by their lengths, form separate C₁₄H₂₁O₂NS groups, and the shortest contact between those is H–O at 1.85 Å. Between atoms other than H it is O–N at 2.88 Å.", "No moments survive from a start with parallel spins.", "The band gap is direct, at the zone-boundary point k = (0, 0, 0.5). The valence bands are as high at a point near k = (0.17, −0.1, 0.25), to within 0.01 eV. Here k is in the reciprocal axes of the conventional cell."]}, "run_times": {"relaxation_and_ground_state": ["The learned potential PET-MAD, first guess at the structure, which DFT may not use (78 atoms): 85 s on 4 vCPUs (AMD EPYC).", "r²SCAN+rVV10 single point, 2 runs (78 atoms, spin-polarised): 32 s (12 k-points) and 35 s (16 k-points) on 16 vCPUs (Intel Xeon).", "r²SCAN+rVV10 relaxation, 4 runs (78 atoms): from 25 s (16 k-points, 2 steps) to 93 s (12 k-points, 16 steps) on 16 vCPUs, summing to 3.4 min.", "r²SCAN+rVV10 single point with band energies, 2 runs (78 atoms, 16 k-points): 24 s (bands at 22 k-points) and 75 s (bands at 77 k-points) on 16 vCPUs.", "Together these used 1.7 vCPU-hours."]}}